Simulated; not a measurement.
{"formula": "CuGePS", "space_group": "R3m", "property": "point defect", "of": {"defect": "S vacancy"}, "method": {"name": "HSE06 supercell at one k-point, with the atoms held where r²SCAN left them after a search in PBEsol, and corrected for its size", "program": "VASP 6.6.1, with our DFT code for the band gap and the permittivities, and pydefect 0.10.1 for the correction", "known_error": "Seven anion vacancies' levels were 0.5 eV from measured ones on average; those tests had no host whose gap r²SCAN closes."}, "notes": ["VASP then ran HSE06 on one of the defect's structures and on the perfect cell, with the atoms held. Those are the states that were stable in r²SCAN or might become so, and the hybrid hasn't tested any other charge. The valence-band top is the perfect cell's highest level, moved by r²SCAN's step from its k-point to the true top, and the gap of 0.6 eV is HSE06's by our DFT code.", "The remaining notes are on the crystal's structure and ground state.", "r²SCAN puts Cu's and Ag's filled d levels too high, so such a compound's gap is typically 0.6 to 1.1 eV too narrow, and can close."], "caution": "Some of these results are doubtful; see the notes after them.", "values": {"host_band_gap_eV": 0.64, "stable_charges": [0], "further_charges_may_be_stable": true, "transition_levels": []}, "structure": {"cell": {"a": 3.747, "c": 18.463}, "sites": [["Cu", "3a", 0, 0, 0], ["Ge", "3a", 0, 0, 0.4928], ["P", "3a", 0, 0, 0.8798], ["S", "3a", 0, 0, 0.3731]], "relaxed_in": "r²SCAN", "starting_structure": "a calculated one, made by putting other elements into a structure from the Materials Project or the Crystallography Open Database and relaxing it with the learned potential PET-OMat"}, "ground_state": {"method": "r²SCAN", "program": "our DFT code", "energy_above_hull_meV_per_atom": 0, "magnetic_order": "none"}, "notes_on_the_results": {"notes": ["Charges from +2 to 0 were calculated, in a supercell of 48 atoms whose images lie 9.9 Å apart. There, at one mean-value k-point, away from Γ, VASP relaxed six defect structures with PBEsol, and then, with r²SCAN, the best at each charge that the defect held. A relaxation stops, often at its first step in the second functional, once it is predicted to gain under 4 meV more in the first or 8 meV in the second, and that gain is counted. One that runs out of steps may have up to 50 meV left. The size correction (after Kumagai and Oba) uses a static permittivity of 11.7 to 13.2 by axis, from our DFT code's perturbation theory with r²SCAN. That functional gives this crystal next to no gap, so the permittivity is a rough one, from a coarse k-mesh that avoids the points of high symmetry.", "The defect is neutral at every Fermi level, with no level found in the gap. No positive state was found to be stable in the gap. No negative state was found to be stable in the gap.", "Counting from the valence-band top, the study from r²SCAN's energies, in the same gap, has no level in the gap.", "At a charge of 0, its nearest Ge (at first 2.21 Å away) moves about 0.5 Å inwards, and its 3 nearest Cu (at first 2.28 Å away) move about 0.3 Å outwards.", "No run was made at a negative charge, since the search stops where PBEsol shows no level of the defect's own for more electrons, so such a state isn't ruled out."]}, "run_times": {"this_property": ["Our DFT code, r²SCAN single point, 2 runs (4 atoms): 5 s (108 k-points) and 19 s (2,916 k-points) on 4 vCPUs (AMD EPYC).", "Our DFT code, HSE06 single point with band energies, 2 runs (4 atoms, 196 k-points): 21 s (bands at 1 k-point) and 25 s (bands at 3 k-points) on 16 vCPUs (AMD EPYC).", "Our DFT code, HSE06 single point (4 atoms, 196 k-points): 13 s on 16 vCPUs (AMD EPYC).", "Our DFT code, r²SCAN single point with band energies (4 atoms, 256 k-points, bands at 4 k-points): 6 s on 4 vCPUs (AMD EPYC).", "Our DFT code, r²SCAN DFPT permittivity and Born charges with their ground state (4 atoms, 108 k-points): 81 s on 4 vCPUs (AMD EPYC).", "Our DFT code, r²SCAN DFPT Γ-point phonons with their ground state (4 atoms, 108 k-points): 3.5 min on 4 vCPUs (AMD EPYC).", "pydefect, finite-size charge corrections, 3 runs: 2 to 3 s each on 4 vCPUs (AMD EPYC), summing to 8 s.", "Its runs, timed or not, include those on the perfect crystal, and the semilocal search for the defect's structures."]}}